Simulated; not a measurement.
{"formula": "NaMg4Pd5", "space_group": "P4/mmm", "property": "electric field gradients and quadrupole couplings", "method": {"name": "r²SCAN", "program": "our DFT code", "known_error": "In our tests on 74 crystals, 83 quadrupole couplings of various elements lay typically 10% from the measured ones, and within 25% four times in five, though small ones can be far off."}, "notes": ["The gradients are for atoms at rest. Vzz is the tensor's principal value of largest size. A coupling is the size of eQVzz/h, for the isotope's tabulated quadrupole moment Q (Stone, IAEA, INDC(NDS)-0833, 2021). A site's number counts its element's sites in the structure's order."], "caution": "Some of these results are doubtful; see the notes after them.", "values": {"sites": {"Na": {"Vzz_1e21_V_per_m2": -1.19, "asymmetry": 0.0, "Vzz_axis": "along c", "isotope": "23Na", "quadrupole_coupling_size_MHz": 3.0, "highest_NQR_line_MHz": 1.5}, "Mg1": {"Vzz_1e21_V_per_m2": -0.45, "asymmetry": 0.0, "isotope": "25Mg", "quadrupole_coupling_size_MHz": 2.17, "highest_NQR_line_MHz": 0.651}, "Mg2": {"Vzz_1e21_V_per_m2": -0.41, "asymmetry": 0.0, "isotope": "25Mg", "quadrupole_coupling_size_MHz": 1.99, "highest_NQR_line_MHz": 0.596}, "Pd1": {"Vzz_1e21_V_per_m2": 3.02, "asymmetry": 0.0, "isotope": "105Pd", "quadrupole_coupling_size_MHz": 48.3, "highest_NQR_line_MHz": 14.5}, "Pd2": {"Vzz_1e21_V_per_m2": 6.23, "asymmetry": 0.0, "isotope": "105Pd", "quadrupole_coupling_size_MHz": 99.5, "highest_NQR_line_MHz": 29.8}, "Pd3": {"Vzz_1e21_V_per_m2": 3.12, "asymmetry": 0.0, "isotope": "105Pd", "quadrupole_coupling_size_MHz": 49.7, "highest_NQR_line_MHz": 14.9}}}, "structure": {"cell": {"a": 3.05, "c": 17.471}, "sites": [["Na", "1a", 0, 0, 0], ["Mg", "2g", 0, 0, 0.2105], ["Mg", "2g", 0, 0, 0.4037], ["Pd", "1d", 0.5, 0.5, 0.5], ["Pd", "2h", 0.5, 0.5, 0.121], ["Pd", "2h", 0.5, 0.5, 0.3085]], "relaxed_in": "r²SCAN", "starting_structure": "a calculated one from the Alexandria database"}, "ground_state": {"method": "r²SCAN", "program": "our DFT code", "energy_above_hull_meV_per_atom": 19, "magnetic_order": "none"}, "notes_on_the_results": {"notes": ["The gradient at Pd1, Pd2 and Pd3 is what is left of large parts that cancel. In our repeats of gradients over 0.3 × 10²¹ V/m² that passed our other checks, our DFT code's and VASP's sizes differed by over a quarter at 3 of 36 sites of Pd and 12 of 55 of Pt.", "At Mg1, Mg2, Pd1, Pd2 and Pd3, a coarser mesh of k-points may change the gradient by up to a quarter, or by 0.04 × 10²¹ V/m² where it is small."]}, "run_times": {"this_property": ["Our DFT code, r²SCAN single point with electric field gradients (10 atoms, 2,400 k-points): 23 s on 16 vCPUs (Intel Xeon).", "Our DFT code, r²SCAN single point with electric field gradients (10 atoms, 1,156 k-points): 40 s on 4 vCPUs (Intel Xeon).", "Together these used 8.8 vCPU-minutes."]}}